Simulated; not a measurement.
{"material": "amorphous SiO₂/largely crystalline HfO₂ with an oxide layer of 50% Al and 50% Be, at 3.6×10¹⁴ cations/cm²", "family": "thinner and thicker dipole layers between amorphous silica and largely crystalline hafnia", "design": {"dopant": "Be", "codopant": "Al", "share": 50, "cations": 4}, "added_cations_1e14_per_cm2": {"Al": 1.81, "Be": 1.81}, "method": "Learned potentials made this structure. NEP89 quenched the two films, and PET-MAD relaxed them, and then, with every mass set to 25 u, melted the middle of the stack at 5000 K, held it at 3200 K for 4.5 ps, cooled it to 1400 K in 9 ps and then to 100 K, and relaxed it. r²SCAN at 500 eV (PAW, Γ point, dipole correction) then relaxed it for up to 12 steps, towards 0.12 eV/Å. Atoms tagged 0 stayed where the potentials put them, and those tagged 2 moved as one body. The undoped stacks' and crystalline oxides' values were calculated beforehand in the DFT code, with the same PAW files. A threshold shift is the vacuum step of a blank, which is the same stack with a layer of HfO₂, less this stack's. The blank's layer has as many cations as this one. What HSE06 adds to the blank is taken from a blank with eight. No cell was tested for whether bonds still join the silica to the hafnia.", "check_against_measurements": "At this dose the method failed its check. With La, Al and Y, mean shifts from the blank were 0.165 V off, where predicting no shift gives 0.166, though the three came out in the measured order. From the stack with no layer, which wasn't the check's zero, they were 0.05 V off. The measured values were interpolated or scaled from other doses, and the other elements and quantities are unchecked at this one. Measured with Al alone, in other stacks: +40 mV for each 10¹⁴/cm² (Suarez-Segovia et al., IEEE Electron Device Letters), and +0.12 V for 0.56 nm of its oxide (Zheng et al., IEEE Transactions on Electron Devices, 2022). No measured shift was compared for Be.", "limits": "There is no silicon channel, gate metal or fixed charge, and the layer was put at the interface by hand. The potentials have no explicit long-range electrostatics. PET-MAD's energies favour large dipoles more than r²SCAN's do, so it probably exaggerates differences between layers. The slab's free faces can set its gap. The melt's height is fixed by an assumed volume for each oxide, which the added thickness mostly repeats.", "note": "This is one small glass. Its step scatters from glass to glass by 0.6 to 1.2 V, depending on the layer, so only the mean of many is a prediction. A state's shares are as the DFT code divides it among the atoms, and another division would give other shares.", "zero_of_the_shifts": "The blank only adds HfO₂ to HfO₂, which should shift nothing, yet its vacuum step lies 0.21 ± 0.05 V from that of the stack with no layer, for an unknown cause. So the zero of these shifts is unsure by about that much, and those from the blank were mostly more negative than the measured ones.", "threshold_shift_of_all_cells_V": {"mean": 0.135, "standard_error": 0.071, "cells": 126, "mean_from_the_stack_with_no_layer": 0.341}, "r2SCAN": {"vacuum_step_hafnia_less_silica_eV": -1.825, "slab_gap_eV": 4.067, "highest_filled_state_shares": {"O": 0.95, "Si": 0.02, "Hf": 0.01, "Al": 0.01, "Be": 0.01}, "lowest_empty_state_shares": {"O": 0.4, "Si": 0.0, "Hf": 0.6, "Al": 0.0, "Be": 0.0}, "threshold_shift_V": 0.574, "largest_force_left_eV_per_angstrom": 0.104, "dopants": {"Al": {"effective_coordination_number": 4.39, "oxygen_bond_angstrom": 1.807, "share_of_its_oxygens_on_Si": 0.56, "share_of_its_oxygens_on_Hf": 0.44}, "Be": {"effective_coordination_number": 2.94, "oxygen_bond_angstrom": 1.527, "share_of_its_oxygens_on_Si": 0.6, "share_of_its_oxygens_on_Hf": 0.4}}, "Si_O_Si_bridges": 42, "oxygens_on_one_Si": 12, "O_O_bonds": 0}, "structure_from_the_learned_potentials": {"cell_angstrom": [10.5, 10.5, 27.0], "elements": "O O Si O O O O O O Si Si Si Si O O Si O Si O O O Si Si O O Si O O Si O O O O Si O Si Si O O Si O O O O O O O O Si O O O Si O O O O Si Si Si Si O Si Si O O O O O Si O O Hf O O Hf O Hf Hf O O O Hf Hf O O Hf O Hf O Hf O O O Hf O Hf O O O O O Hf O O O O O O O O O O O O O O O O Hf O O Hf Hf O O O Hf O O Hf Hf O O O Hf O O Hf Hf O Hf Hf Hf O O O Al O Al Be Be O", "tags": "110010010100100011101110111010101001111001101001011001010110000100111010212121212121211122222212111112212222111211112111111211222211222212212122111111111", "positions_angstrom": [[1.403, 2.527, 12.888], [4.425, 8.652, 9.754], [0.344, 5.976, 6.088], [9.718, 9.804, 5.277], [3.148, 4.435, 9.671], [4.152, 6.838, 7.775], [7.251, 0.693, 5.161], [1.349, 5.608, 11.888], [0.529, 8.757, 7.395], [7.01, 8.994, 10.943], [0.458, 9.596, 8.768], [3.5, 6.407, 6.348], [7.777, 5.871, 10.637], [6.832, 5.11, 6.638], [0.654, 3.058, 7.82], [5.507, 4.121, 6.507], [6.924, 10.054, 9.698], [9.665, 9.867, 11.358], [8.01, 5.544, 9.063], [6.113, 8.684, 7.781], [3.016, 2.056, 8.591], [4.066, 3.231, 9.132], [10.405, 5.695, 12.638], [4.323, 5.068, 5.891], [0.406, 9.042, 12.034], [1.838, 9.408, 11.347], [10.029, 0.931, 11.603], [5.189, 3.599, 8.015], [1.397, 2.03, 8.769], [5.562, 2.706, 5.635], [10.172, 4.336, 13.559], [8.28, 10.356, 7.364], [6.247, 2.687, 12.658], [6.818, 10.139, 8.048], [4.544, 0.043, 5.245], [1.001, 1.638, 11.602], [4.144, 6.414, 14.804], [6.127, 0.647, 14.369], [9.665, 9.458, 9.761], [5.759, 1.071, 5.798], [3.595, 9.379, 7.395], [7.208, 7.423, 10.608], [5.099, 2.706, 10.286], [9.48, 6.137, 7.018], [1.197, 3.026, 15.519], [8.721, 3.647, 7.368], [3.735, 7.748, 5.386], [1.686, 9.092, 9.749], [0.486, 8.895, 5.761], [1.06, 2.529, 10.276], [4.137, 6.521, 11.214], [1.92, 6.02, 6.566], [4.563, 8.34, 8.199], [9.863, 1.78, 14.36], [1.916, 9.595, 5.316], [6.632, 4.838, 11.166], [0.292, 7.362, 5.192], [4.342, 8.063, 11.25], [5.608, 3.61, 11.537], [8.717, 0.44, 5.893], [3.476, 9.358, 5.767], [0.119, 4.393, 5.61], [10.071, 3.192, 6.604], [0.372, 2.989, 14.065], [9.642, 1.796, 5.891], [0.574, 0.648, 8.392], [5.627, 8.97, 11.916], [2.132, 0.491, 11.503], [5.138, 7.308, 13.896], [8.234, 5.179, 7.505], [8.203, 9.502, 11.921], [5.866, 0.78, 7.394], [6.587, 5.867, 20.312], [10.205, 6.798, 13.862], [4.838, 6.98, 20.021], [6.756, 7.026, 16.662], [6.586, 4.494, 21.784], [4.745, 4.456, 17.668], [1.34, 3.203, 21.412], [3.079, 0.386, 18.256], [3.089, 4.494, 21.783], [6.68, 0.396, 18.118], [8.338, 8.454, 21.408], [3.079, 1.529, 15.739], [1.341, 9.709, 19.826], [0.758, 8.025, 16.908], [8.394, 4.272, 17.656], [10.002, 5.538, 18.126], [3.087, 5.867, 20.31], [3.088, 9.744, 21.784], [10.088, 0.62, 20.308], [10.088, 4.497, 21.785], [3.088, 2.053, 21.839], [6.588, 7.303, 21.837], [1.479, 9.718, 17.752], [1.34, 4.458, 19.828], [10.022, 6.697, 15.817], [8.264, 5.6, 16.099], [5.092, 5.871, 16.142], [3.44, 5.078, 14.351], [1.231, 5.656, 16.21], [8.336, 4.458, 19.829], [8.338, 3.203, 21.412], [8.553, 8.061, 16.442], [10.088, 2.055, 21.836], [3.087, 7.303, 21.835], [4.838, 1.732, 20.022], [10.088, 7.306, 21.836], [5.651, 8.812, 15.992], [3.091, 8.706, 12.07], [6.567, 8.308, 18.187], [8.336, 9.708, 19.824], [8.361, 0.258, 16.18], [10.058, 0.084, 18.143], [3.395, 10.366, 14.592], [2.962, 5.715, 18.12], [8.338, 6.983, 20.021], [3.16, 8.423, 17.785], [6.651, 5.6, 18.178], [6.705, 1.463, 16.26], [4.194, 2.512, 14.337], [6.145, 3.152, 17.339], [9.981, 1.545, 16.326], [6.588, 0.618, 20.312], [4.766, 0.867, 16.592], [3.173, 3.224, 17.232], [10.087, 9.746, 21.778], [1.339, 8.454, 21.408], [4.838, 9.705, 19.827], [1.34, 1.735, 20.021], [8.237, 9.543, 17.768], [1.34, 4.217, 17.556], [4.839, 4.456, 19.826], [6.589, 2.053, 21.838], [6.589, 9.744, 21.783], [4.839, 8.451, 21.411], [10.234, 2.996, 17.79], [8.338, 1.734, 20.021], [3.088, 0.618, 20.312], [4.99, 9.388, 14.186], [1.338, 6.983, 20.02], [4.796, 9.64, 17.737], [10.087, 5.869, 20.312], [4.839, 3.202, 21.41], [3.09, 7.446, 15.406], [9.144, 5.815, 11.55], [1.315, 0.528, 16.244], [2.335, 7.038, 16.918], [8.292, 2.79, 16.275], [2.97, 5.22, 11.229], [5.496, 1.888, 13.655], [3.87, 3.858, 13.643], [4.135, 4.125, 12.146]]}, "structure_after_r2SCAN": {"cell_angstrom": [10.5, 10.5, 27.0], "elements": "O O Si O O O O O O Si Si Si Si O O Si O Si O O O Si Si O O Si O O Si O O O O Si O Si Si O O Si O O O O O O O O Si O O O Si O O O O Si Si Si Si O Si Si O O O O O Si O O Hf O O Hf O Hf Hf O O O Hf Hf O O Hf O Hf O Hf O O O Hf O Hf O O O O O Hf O O O O O O O O O O O O O O O O Hf O O Hf Hf O O O Hf O O Hf Hf O O O Hf O O Hf Hf O Hf Hf Hf O O O Al O Al Be Be O", "tags": "110010010100100011101110111010101001111001101001011001010110000100111010212121212121211122222212111112212222111211112111111211222211222212212122111111111", "positions_angstrom": [[1.233, 2.481, 12.901], [4.4, 8.66, 9.749], [0.344, 5.976, 6.088], [9.718, 9.804, 5.277], [3.084, 4.431, 9.585], [4.152, 6.838, 7.775], [7.251, 0.693, 5.161], [1.18, 5.608, 11.804], [0.529, 8.757, 7.395], [6.949, 8.974, 10.929], [0.458, 9.596, 8.768], [3.5, 6.407, 6.348], [7.639, 5.864, 10.592], [6.832, 5.11, 6.638], [0.654, 3.058, 7.82], [5.507, 4.121, 6.507], [6.896, 10.062, 9.704], [9.625, 9.818, 11.319], [7.944, 5.518, 9.048], [6.113, 8.684, 7.781], [3.01, 2.032, 8.559], [4.032, 3.228, 9.094], [10.238, 5.692, 12.563], [4.323, 5.068, 5.891], [0.38, 9.033, 12.027], [1.808, 9.422, 11.356], [9.975, 0.891, 11.519], [5.189, 3.599, 8.015], [1.397, 2.026, 8.756], [5.562, 2.706, 5.635], [9.954, 4.304, 13.41], [8.28, 10.356, 7.364], [6.023, 2.73, 12.717], [6.818, 10.139, 8.048], [4.544, 0.043, 5.245], [0.931, 1.616, 11.57], [3.734, 6.358, 14.664], [5.688, 0.576, 14.229], [9.652, 9.404, 9.729], [5.759, 1.071, 5.798], [3.595, 9.379, 7.395], [7.08, 7.411, 10.534], [5.016, 2.701, 10.286], [9.48, 6.137, 7.018], [0.85, 3.008, 15.442], [8.721, 3.647, 7.368], [3.735, 7.748, 5.386], [1.683, 9.101, 9.763], [0.486, 8.895, 5.761], [1.063, 2.527, 10.268], [3.952, 6.524, 11.149], [1.92, 6.02, 6.566], [4.563, 8.34, 8.199], [9.546, 1.776, 14.204], [1.916, 9.595, 5.316], [6.486, 4.853, 11.152], [0.292, 7.362, 5.192], [4.301, 8.032, 11.221], [5.459, 3.632, 11.539], [8.717, 0.44, 5.893], [3.476, 9.358, 5.767], [0.119, 4.393, 5.61], [10.071, 3.192, 6.604], [0.095, 2.96, 13.965], [9.642, 1.796, 5.891], [0.574, 0.648, 8.392], [5.58, 8.907, 11.912], [2.096, 0.5, 11.526], [4.807, 7.233, 13.823], [8.234, 5.179, 7.505], [8.177, 9.424, 11.89], [5.866, 0.78, 7.394], [6.134, 5.818, 20.153], [9.966, 6.759, 13.801], [4.386, 6.932, 19.862], [6.308, 6.995, 16.492], [6.133, 4.445, 21.625], [4.322, 4.404, 17.534], [0.887, 3.155, 21.253], [2.622, 0.348, 18.093], [2.636, 4.446, 21.624], [6.253, 0.36, 17.97], [7.886, 8.405, 21.249], [2.663, 1.495, 15.62], [0.888, 9.66, 19.666], [0.331, 7.967, 16.785], [7.913, 4.221, 17.474], [9.539, 5.515, 17.943], [2.634, 5.818, 20.15], [2.635, 9.695, 21.625], [9.636, 0.572, 20.149], [9.635, 4.448, 21.626], [2.636, 2.005, 21.68], [6.136, 7.255, 21.678], [1.029, 9.677, 17.59], [0.887, 4.409, 19.669], [9.595, 6.633, 15.74], [7.808, 5.546, 15.932], [4.643, 5.807, 16.012], [3.013, 5.037, 14.189], [0.825, 5.608, 16.086], [7.884, 4.41, 19.67], [7.886, 3.154, 21.252], [8.119, 8.008, 16.309], [9.636, 2.006, 21.677], [2.635, 7.254, 21.675], [4.386, 1.683, 19.862], [9.636, 7.258, 21.677], [5.216, 8.81, 15.849], [3.097, 8.757, 12.087], [6.119, 8.269, 18.026], [7.884, 9.659, 19.665], [7.912, 0.22, 16.02], [9.607, 0.046, 17.986], [2.985, 10.344, 14.506], [2.537, 5.688, 17.975], [7.885, 6.934, 19.861], [2.726, 8.394, 17.605], [6.21, 5.586, 18.025], [6.268, 1.431, 16.114], [3.874, 2.504, 14.277], [5.777, 3.136, 17.256], [9.532, 1.503, 16.167], [6.135, 0.569, 20.152], [4.345, 0.873, 16.499], [2.764, 3.184, 17.151], [9.635, 9.698, 21.618], [0.887, 8.405, 21.249], [4.385, 9.656, 19.668], [0.887, 1.686, 19.862], [7.789, 9.501, 17.607], [0.915, 4.165, 17.416], [4.386, 4.407, 19.667], [6.136, 2.005, 21.678], [6.136, 9.696, 21.624], [4.386, 8.402, 21.251], [9.776, 2.969, 17.62], [7.885, 1.686, 19.861], [2.635, 0.569, 20.153], [4.553, 9.343, 14.03], [0.885, 6.935, 19.86], [4.354, 9.608, 17.579], [9.635, 5.82, 20.153], [4.386, 3.154, 21.251], [2.672, 7.4, 15.234], [8.995, 5.835, 11.487], [0.872, 0.494, 16.097], [1.919, 6.997, 16.757], [7.85, 2.75, 16.075], [2.803, 5.212, 11.134], [5.151, 1.876, 13.569], [3.548, 3.823, 13.54], [3.949, 4.123, 12.08]]}, "run_times": ["melt and quench of 2 cells with the learned potential PET-MAD, 64 runs (153 atoms): 2,022 to 5,559 s each on 4 vCPUs (AMD EPYC, Intel Xeon).", "r²SCAN relaxation, 128 runs (153 atoms): 87 to 717 s each on 16 vCPUs (AMD EPYC, Intel Xeon).", "HSE06 single point, 4 runs (153 atoms): 352 to 826 s each on 16 vCPUs (AMD EPYC, Intel Xeon)."]}